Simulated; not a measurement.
{"property": "how strain changes a hop's barrier", "host": "zinc-blende GaP", "formula": "GaP", "defect": "an interstitial Zr", "symbol": "Zr_i", "method": "Plane-wave PAW DFT, in a supercell of 256 sites with one k-point away from Γ, Gaussian smearing of 0.01 eV and no symmetry, at 0 K and without vibrations, dispersion or spin–orbit coupling. The starts are the lowest form and the highest saddle of the lowest path for long-range travel that a search with elastic bands had found in r²SCAN, without strain and with an older build. r²SCAN relaxed the atoms to 0.005 eV/Å without strain, and to 0.01 at each strain of the series. The saddle, to twice those forces, came from a minimum-mode search that tested its curvature and order once but not its ends, and was mostly followed by relaxations across that mode and our own Newton steps along it. HSE06 and PBEsol each moved the atoms again, without strain. Each method has its own lattice and elastic constants, and its cutoff's middle is 450 eV in r²SCAN, 390 eV in HSE06 and 390 eV in PBEsol. Each relaxed cell was searched for lower electronic states, with an open shell's net spin held. A strained one starts from the unstrained structure and magnetic order, so another form may come lower under strain. Dipoles come from the stress less the perfect supercell's, averaged over the defect's own symmetry. Charged formation energies have Kumagai and Oba's correction, with r²SCAN's static permittivity and its slope in the strain. Their dipoles take the band edge's own slope, in place of the program's estimated offset. A barrier is a plain difference of energies.", "known_error": "This kind missed its check against measurements. The main methods missed five measured migration volumes, all small, by 93% of their mean size on average. Only one was in a host with a gap, germanium, where r²SCAN has the right sign but over twice the size. No saddle's anisotropy was checked. A migration volume can depend on the supercell's size, mostly in oxides and Ge. In r²SCAN a larger supercell changed 13 of 77 migration volumes by over 10% and 0.5 Å³, with a median of 19% among those. Ten of them were among the 32 in oxides, and two among the five in Ge.", "definitions": "Strain and stress are positive in tension. The conventional cell's a lies along x and its b in the plane of x and y, and tensors are listed as xx, yy, zz, yz, xz and xy. The elastic dipole is minus the formation energy's slope in the strain, with the atoms' chemical potentials fixed. The relaxation volume is that energy's slope in the pressure, where 1 Å³ is 6.24 meV/GPa. It's the crystal's change of volume at a fixed number of sites. An atom's listed neighbours are only its nearest, and may leave out bonds that are over about a tenth longer. A charged defect's values depend on where its electrons go, and have the Fermi level tied to the valence band's top unless they name the conduction band. Where a strain splits either edge, dipoles and slopes take its mean. The barrier is the saddle's energy over the lowest form's, which needn't lie beside it, and leaves out the defect's formation. The migration dipole is the saddle's less the mean over the lowest form's orientations, and a positive migration volume means that pressure raises the barrier. Under biaxial strain the crystal is a film on the named plane with a free face, and under uniaxial stress a bar along the named direction with free sides, both by linear elasticity. Slopes are for the printed orientation under each equivalent plane or direction. The series takes at each sign the one that lowers the energy most, as if the defect could turn, and does so for the form and the saddle separately, so it gives the easiest copy of this hop, which needn't be enough for long-range travel. The barrier's slopes hold only while a strain splits the lowest form's orientations by less than kT.", "notes": ["By the search, a change of spin on the way could lower the barrier.", "This charge needn't be the stable one at a given Fermi level.", "The test that the saddle is of first order didn't settle."], "host_crystal": {"space_group": "F-43m", "a_b_c_Å": {"r²SCAN": [5.452, 5.452, 5.452], "HSE06": [5.465, 5.465, 5.465], "PBEsol": [5.438, 5.438, 5.438]}, "volume_per_atom_Å3": {"r²SCAN": 20.26, "HSE06": 20.4, "PBEsol": 20.1}, "bulk_modulus_GPa": {"r²SCAN": 88, "HSE06": 88, "PBEsol": 85}, "elastic_constants_in_r²SCAN_GPa": {"C11": 142, "C12": 61, "C44": 73}, "band_gap_eV": {"r²SCAN": 1.85, "HSE06": 2.27, "PBEsol": 1.46}, "gap_under_pressure_meV_per_GPa": {"r²SCAN": -19.1, "HSE06": -20.1, "PBEsol": -21.1}}, "lowest_form": {"charge": 1, "net_spin_μB": 3, "structure_in_r²SCAN": {"point_group_within_0.04_Å": "-43m", "in_words": "One Zr lies between the sites, with 4 Ga at 2.62 Å and 6 P at 2.78 Å. The largest moments, in μB, are 1.23 on Zr, 0.14 on P, 0.14 on P and 0.14 on P.", "nearest_atoms_Å": ["Zr 0.00 0.00 0.00", "Ga -1.51 1.51 1.51", "Ga 1.51 -1.51 1.51", "Ga -1.51 -1.51 -1.51", "Ga 1.51 1.51 -1.51", "P 0.00 0.00 -2.78", "P 0.00 -2.78 0.00", "P 2.78 0.00 0.00", "P -2.78 0.00 0.00", "P 0.00 2.78 0.00", "P 0.00 0.00 2.78"]}, "Bader_charges_and_volumes_in_r²SCAN": "Zr +1.28 e and 14.9 Å³; the perfect host's Ga +0.92 e and 14.7 Å³; the perfect host's P -0.92 e and 25.8 Å³", "elastic_dipole_eV": {"r²SCAN": [11.5, 11.5, 11.5, 0.0, 0.0, 0.0], "HSE06": [10.7, 10.7, 10.7, 0.0, 0.0, 0.0], "PBEsol": [9.9, 9.9, 9.9, 0.0, 0.0, 0.0]}, "relaxation_volume_Å3": {"r²SCAN": 20.9, "HSE06": 19.5, "PBEsol": 18.7}, "relaxation_volume_with_the_Fermi_level_at_the_conduction_band_Å3": {"r²SCAN": 17.9, "HSE06": 16.3, "PBEsol": 15.3}}, "saddle": {"charge": 1, "net_spin_μB": 3, "structure_in_r²SCAN": {"point_group_within_0.04_Å": "m", "in_words": "One Zr lies between the sites, with 3 P at 2.49 to 2.51 Å and 3 Ga at 2.57 to 2.67 Å. The host's other largest moves are Ga by 0.43 Å, Ga by 0.37 Å, Ga by 0.37 Å and P by 0.30 Å. The largest moments, in μB, are 1.12 on Zr, 0.21 on Ga, 0.18 on P and 0.18 on P.", "nearest_atoms_Å": ["Zr 0.00 0.00 0.00", "P 0.50 -2.28 -0.88", "P 0.50 0.87 2.28", "P -2.33 0.66 -0.66", "Ga 2.28 -0.84 0.84", "Ga -0.92 2.37 0.82", "Ga -0.92 -0.82 -2.37"]}, "Bader_charges_and_volumes_in_r²SCAN": "Zr +1.32 e and 15.7 Å³", "elastic_dipole_eV": {"r²SCAN": [18.3, 17.7, 17.7, 5.0, 2.1, -2.1], "HSE06": [18.0, 17.2, 17.2, 5.0, 1.9, -1.9], "PBEsol": [16.8, 16.1, 16.1, 4.6, 2.3, -2.3]}, "relaxation_volume_Å3": {"r²SCAN": 32.7, "HSE06": 31.9, "PBEsol": 30.9}, "relaxation_volume_with_the_Fermi_level_at_the_conduction_band_Å3": {"r²SCAN": 29.6, "HSE06": 28.7, "PBEsol": 27.5}}, "hop": {"largest_moves_between_its_ends": "Zr by (-1.3, -1.4, 1.4) Å", "barrier_eV": {"r²SCAN": 2.31, "HSE06": 2.39, "PBEsol": 2.31}, "migration_dipole_eV": {"r²SCAN": [6.8, 6.2, 6.2, 5.0, 2.1, -2.1], "HSE06": [7.3, 6.5, 6.5, 5.0, 1.9, -1.9], "PBEsol": [6.9, 6.2, 6.2, 4.6, 2.3, -2.3]}, "migration_volume_Å3": {"r²SCAN": 11.7, "HSE06": 12.3, "PBEsol": 12.2}, "slopes_of_the_barrier": {"meV_per_%_of_biaxial_strain": {"(0 0 1), (0 1 0)": {"r²SCAN": -78, "HSE06": -83, "PBEsol": -76}, "(1 0 0)": {"r²SCAN": -67, "HSE06": -66, "PBEsol": -63}}, "meV_per_%_of_strain_under_uniaxial_stress": {"[1 1 0], [1 0 -1]": {"r²SCAN": -17, "HSE06": -21, "PBEsol": -14}, "[1 -1 0], [1 0 1]": {"r²SCAN": -60, "HSE06": -60, "PBEsol": -60}, "[0 1 1]": {"r²SCAN": -84, "HSE06": -84, "PBEsol": -78}, "[0 1 -1]": {"r²SCAN": 19, "HSE06": 19, "PBEsol": 17}}}, "classical_rates_with_an_assumed_prefactor_of_1e13_per_s": {"at_400_°C": {"log10_of_hops_per_s": {"r²SCAN": -4.3, "HSE06": -4.9, "PBEsol": -4.3}, "factor_at_1_GPa_of_pressure": {"r²SCAN": 0.28, "HSE06": 0.27, "PBEsol": 0.27}, "range_of_the_methods_in_decades": 0.6}}}, "agreement_of_the_methods": "Each of the defect's volumes and slopes has 3 methods. Of the 11 that aren't close to zero, they agree on every sign, and their range is a median 7% of the largest size.", "series_in_r²SCAN": {"hydrostatic_pressure": {"volume_change_%": [-1.5, 0.0, 1.5], "pressure_GPa": [1.36, 0.0, -1.27], "lowest_form": {"mean_distance_from_Zr_to_its_4_nearest_Ga_Å": [2.612, 2.622, 2.632]}, "saddle": {"mean_distance_from_Zr_to_its_3_nearest_P_Å": [2.488, 2.496, 2.505]}, "barrier_eV": [2.411, 2.314, 2.218]}, "biaxial_strain_on_(0 0 1)_unless_another_is_named": {"strain_%": [-2.0, -1.0, 0.0, 1.0, 2.0], "stress_GPa": [-3.24, -1.57, 0.0, 1.46, 2.83], "volume_change_per_unit_strain": 1.15, "lowest_form": {"mean_distance_from_Zr_to_its_4_nearest_Ga_Å": [2.608, 2.615, 2.622, 2.629, 2.636]}, "saddle": {"plane": ["(1 0 0)", "(1 0 0)", null, "(0 0 1)", "(0 0 1)"], "mean_distance_from_Zr_to_its_3_nearest_P_Å": [2.486, 2.49, 2.496, 2.503, 2.51]}, "barrier_eV": [2.41, 2.372, 2.314, 2.219, 2.094]}, "uniaxial_stress_along_[1 1 0]_unless_another_is_named": {"strain_%": [-1.0, 0.0, 1.0], "stress_GPa": [-1.52, 0.0, 1.45], "volume_change_per_unit_strain": 0.56, "lowest_form": {"mean_distance_from_Zr_to_its_4_nearest_Ga_Å": [2.619, 2.622, 2.626]}, "saddle": {"direction": ["[0 1 -1]", null, "[0 1 1]"], "mean_distance_from_Zr_to_its_3_nearest_P_Å": [2.496, 2.496, 2.502]}, "barrier_eV": [2.291, 2.314, 2.231]}}, "run_times": ["r²SCAN relaxation and search for lower states of the perfect supercell, in the DFT code (256 atoms): 176 s on 32 vCPUs (AMD EPYC).", "r²SCAN relaxation and search for lower states, in the DFT code (257 atoms): 400 s on 32 vCPUs (AMD EPYC 9755).", "r²SCAN relaxations and searches for lower states under strain of the perfect supercell, in the DFT code, 6 runs (256 atoms): 302 to 649 s each on 32 vCPUs (AMD EPYC).", "r²SCAN relaxations and searches for lower states under strain, in the DFT code (257 atoms): 2,953 s on 32 vCPUs (AMD EPYC 9755).", "r²SCAN saddle search and search for lower states, in the DFT code (257 atoms): 9,635 s on 32 vCPUs (Intel Xeon 6975P-C).", "r²SCAN saddle searches and searches for lower states under strain, in the DFT code (257 atoms): 6,959 s on 32 vCPUs (AMD EPYC 9755).", "HSE06 relaxation and search for lower states of the perfect supercell, in the DFT code (256 atoms): 56 s on one H200.", "HSE06 relaxation and search for lower states, in the DFT code (257 atoms): 60 s on one H100.", "HSE06 saddle search and search for lower states, in the DFT code (257 atoms): 226 s on one H100.", "PBEsol relaxation and search for lower states of the perfect supercell, in the DFT code (256 atoms): 196 s on 16 vCPUs (AMD EPYC).", "PBEsol relaxation and search for lower states, in the DFT code (257 atoms): 471 s on 16 vCPUs (Intel Xeon 6975P-C).", "PBEsol saddle search and search for lower states, in the DFT code (257 atoms): 1,606 s on 16 vCPUs (AMD EPYC 9755)."]}